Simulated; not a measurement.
{"formula": "Ba3SrIr2O9", "space_group": "C2/c", "property": "surface energy and work function", "of": {"face": "(0 1 0)", "terminations": ["Ba (out of BaO), with O (out of BaO) at 0.19 Å and 4 O at 1.04 Å beneath it as cut", "Ba (out of BaO), with 2 Sr at 0.10 Å, O (out of BaO) at 0.19 Å and 4 O at 1.04 Å beneath it as cut"]}, "method": {"name": "r²SCAN on a slab", "program": "dft", "known_error": "In our r²SCAN tests on four faces of Fe and Ni, work functions were 0.25 to 1.0 eV too low, and Fe's mean surface energy matched measurement; other magnets' are untested."}, "notes": ["The slab was started in the crystal's magnetic order, and no other was tried at the face.", "The surface stress is rough: in our test on one face of a metal, it went from 0.8 to 1.9 N/m with the mesh and the thickness.", "The moments are sizes, for each element's outermost atoms, however deep those lie. Each is within a sphere whose radius is about 0.4 of its atom's shortest bond, so a change in that bond at the face changes the value by that alone.", "The cut isn't flat, but goes round some atoms.", "The cut breaks 22.3 Ba–O (2.90 to 3.09 Å) and 6.7 Sr–O (2.36 to 2.39 Å) bonds per nm², for the two new faces together.", "The slab's two sides differ, so its energy and stress are their means, and any pair of numbers is in the order of the terminations.", "The slab is bare and stoichiometric. A learned potential (PET-OMat) chose its cut and starting positions, from which r²SCAN relaxed it, with its middle held. A reconstruction may have been missed, and no other thickness was tried.", "The values leave out spin–orbit coupling.", "The remaining notes are on the crystal's structure and ground state.", "The magnetic orders were compared without spin–orbit coupling, which is strong on Ir, and can change which is lowest.", "r²SCAN can choose the wrong magnetic order, or give one to a crystal that really has none."], "caution": "Some of these results are doubtful; see the notes after them.", "values": {"mean_surface_energy_J_per_m2": 0.97, "work_function_eV": [3.51, 1.12], "mean_tensile_surface_stress_averaged_over_directions_N_per_m": 1.3, "outer_atoms_move_out_from_slab_middle_A": [{"Ba": -0.34}, {"Ba": -0.46}], "moment_within_spheres_of_topmost_atoms_μB": [{"Ir": 0.92}, {"Ir": 0.15}], "their_moment_within_spheres_in_the_crystal_μB": [{"Ir": 0.35}, {"Ir": 0.35}]}, "structure": {"cell": {"a": 6.029, "b": 10.322, "c": 14.891, "beta": 92.95}, "sites": [["Ba", "4e", 0, 0.0098, 0.25], ["Ba", "8f", 0.0076, 0.3331, 0.5899], ["Sr", "4a", 0, 0, 0], ["Ir", "8f", 0.0229, 0.336, 0.1663], ["O", "4e", 0, 0.4912, 0.25], ["O", "8f", 0.0444, 0.1817, 0.095], ["O", "8f", 0.1784, 0.4083, 0.4239], ["O", "8f", 0.2311, 0.0904, 0.8933], ["O", "8f", 0.2287, 0.2613, 0.2649]], "relaxed_in": "r²SCAN", "starting_structure": "a calculated one from the Materials Project", "slab": {"atoms": 60, "thickness_A": 10.3, "surface_cell": {"a": 6.03, "b": 14.89, "gamma": 92.9}}}, "ground_state": {"method": "r²SCAN", "program": "dft", "energy_above_hull_meV_per_atom": 13, "magnetic_order": "antiferromagnetic"}, "notes_on_the_results": {"notes": ["Those differ slightly, which adds to the error of any difference between the runs, and can by itself fail a check.", "A work function as low as this is doubtful, and the real one is probably higher.", "The remaining notes are on the crystal's structure and ground state.", "Without a U, the gap in r²SCAN of a compound with moments on an open d shell can be several times too narrow.", "By the formula's charges, its Ir has four 5d electrons, and in an octahedron spin–orbit coupling usually leaves such an ion with no moment (J = 0). So the real crystal may well have no moments on Ir, and no order of them. In our tests K₂OsBr₆ and Ba₂YIrO₆ kept their moments even with the coupling, though both are really non-magnetic (Warzanowski et al., doi:10.1103/PhysRevB.108.125120, 2023; and Hammerath et al., arXiv:1707.06027, 2017)."]}, "run_times": {"this_property": ["The learned potential PET-OMat, first guess at the structure, which DFT may not use (60 atoms): 13 s on 4 vCPUs (AMD EPYC).", "The learned potential PET-OMat, screening and relaxations of candidate slabs, 4 runs: from 2.1 min (at most 96 atoms, 1 face) to 10 min (at most 164 atoms, 3 faces) on 16 vCPUs (AMD EPYC), summing to 19 min.", "r²SCAN relaxation in a fixed cell, 2 runs (60 atoms, spin-polarised, cell with vacuum): 6.1 min (18 k-points, 9 steps) and 6.8 min (24 k-points, 8 steps) on 16 vCPUs (AMD EPYC).", "r²SCAN relaxation in a fixed cell (120 atoms, 12 k-points, spin-polarised, cell with vacuum, 7 steps): 11 min on 32 vCPUs (AMD EPYC).", "r²SCAN single point, 7 runs (spin-polarised): from 3.1 min (60 atoms, 252 k-points) to 16 min (120 atoms, 20 k-points, cell with vacuum) on 16 vCPUs (AMD EPYC), summing to 46 min.", "r²SCAN relaxation in a fixed cell (60 atoms, 24 k-points, spin-polarised, cell with vacuum, 7 steps): 59 min on 16 vCPUs (AMD EPYC).", "r²SCAN relaxation in a fixed cell (60 atoms, 24 k-points, spin-polarised, cell with vacuum, 11 steps): 5.2 h on 32 vCPUs (Intel Xeon).", "r²SCAN single point, with its SCF unconverged (60 atoms, 54 k-points, spin-polarised, cell with vacuum): 1.7 h on 16 vCPUs (AMD EPYC).", "r²SCAN single point (60 atoms, 54 k-points, spin-polarised, cell with vacuum): 82 min on 32 vCPUs (Intel Xeon).", "r²SCAN single point with band energies, 2 runs (spin-polarised, cell with vacuum): 8.0 min (60 atoms, 54 k-points, bands at 17 k-points) and 20 min (120 atoms, 20 k-points, bands at 14 k-points) on 16 vCPUs (AMD EPYC).", "r²SCAN relaxation in a fixed cell, with its SCF unconverged (60 atoms, 24 k-points, spin-polarised, cell with vacuum): 32 min on 16 vCPUs (AMD EPYC).", "Together these used 296 vCPU-hours.", "These runs were for 5 cuts of its faces together."]}}